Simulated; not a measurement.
{"formula": "TiSe2", "space_group": "P6_3mc", "property": "Bader charges", "method": {"name": "r²SCAN+rVV10, with Bader's analysis of the density", "program": "our DFT code", "known_error": "In our tests on over 100 crystals, our DFT code's and VASP's mean charges of an element differed by 0.01 e in the median, and by about 0.3 e at most, in perchlorates, where our DFT code's match a calculation with all the electrons."}, "notes": ["A Bader charge is not an oxidation state: in a salt it's usually smaller, and in an alloy it also counts how the atoms share the space.", "Our own script averages the atoms' charges, and gives any maximum of the density on a bond between two like atoms of a non-metal or metalloid to those atoms.", "Electrons between the atoms, as in an electride, count as an atom's unless the density has a maximum there."], "caution": "The crystal's structure or ground state is in some doubt; see the notes after the results.", "values": {"mean_charges_e": {"Ti": 1.71, "Se": -0.86}, "mean_basin_volumes_Å3": {"Ti": 9.5, "Se": 28.9}}, "structure": {"cell": {"a": 3.542, "c": 12.391}, "sites": [["Ti", "2b", "1/3", "2/3", 0], ["Se", "2a", 0, 0, 0.1232], ["Se", "2b", "1/3", "2/3", 0.3775]], "relaxed_in": "r²SCAN+rVV10", "starting_structure": "a calculated one from the Open Quantum Materials Database"}, "ground_state": {"method": "r²SCAN+rVV10", "program": "our DFT code", "energy_above_hull_meV_per_atom": 6, "magnetic_order": "none"}, "notes_on_the_results": {"notes": ["The remaining notes are on the crystal's structure and ground state.", "The crystal lies 6 meV per atom above another structure of this formula, in space group P-3m1."]}, "run_times": {"this_property": ["Our DFT code, r²SCAN+rVV10 single point with Bader charges (6 atoms, 784 k-points): 45 s on 4 vCPUs (Intel Xeon)."]}}